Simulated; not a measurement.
{"formula": "CsLiAgCl3", "space_group": "Cmcm", "property": "orbital make-up of the electronic states", "method": {"name": "r²SCAN+rVV10, with Löwdin's projections of the states", "program": "our DFT code", "known_error": "In our tests on 61 crystals, our DFT code and VASP agreed within 0.05 eV on a centre and 1 point on a share nine times in ten, but another choice of orbitals often changes a share by 10 to 60% of itself, and typically moves a centre by 0.1 eV, or by 0.3 for an early metal's d and 0.7 for a metal's p."}, "notes": ["Our DFT code projects the states on free atoms' orbitals, made orthogonal by Löwdin's method, and our own script averages over energy, so counts and shares are approximate.", "A shell's centre is the mean energy of the middle 80% of its filled states, over all its element's atoms, and its marks are the means around their 10% and 90% points. Its count includes its share of the bonds, so a formally empty shell has one too.", "Energies are from the valence-band top, and states are counted down to −12 eV, or −17 for Cs 5p and Cl 3p. A shell may have gaps between its marks, so its centre is a mean and needn't be a level. Weight in a distant band can pull a mark far out, and the centre too.", "The shares of the highest filled and the lowest empty state are means over any states that are degenerate with them. Those within 0.3 eV can differ, since a flatter band nearby can outweigh that state.", "The empty d shell of Cs isn't projected on, so the other atoms' shares take in part of that weight.", "These states are calculated without spin–orbit coupling, which would split Cs 5p.", "The remaining notes are on the crystal's structure and ground state.", "r²SCAN+rVV10 puts Cu's and Ag's filled d levels too high, so such a compound's gap is typically 1 to 2 eV too narrow, and can close."], "caution": "Some of these results are doubtful; see the notes after them.", "structure": {"cell": {"a": 7.068, "b": 12.524, "c": 7.02}, "sites": [["Cs", "4c", 0, 0.2396, 0.25], ["Li", "4c", 0, 0.5486, 0.25], ["Ag", "4c", 0, 0.9375, 0.25], ["Cl", "4c", 0, 0.734, 0.25], ["Cl", "8e", 0.2631, 0, 0]], "relaxed_in": "r²SCAN+rVV10", "starting_structure": "a calculated one from the Alexandria database"}, "values": {"filled_shells": {"Cs 5p": {"electrons_per_atom": 6.0, "centre_eV": -7.52, "lower_mark_eV": -7.6, "upper_mark_eV": -7.4}, "Ag 4d": {"electrons_per_atom": 9.9, "centre_eV": -1.98, "lower_mark_eV": -3.7, "upper_mark_eV": -0.6}, "Cl 3p": {"electrons_per_atom": 5.7, "centre_eV": -2.59, "lower_mark_eV": -4.0, "upper_mark_eV": -0.9}}, "shares_within_0.3_eV_of_the_valence_band_top_percent": {"Cl 3p": 53, "Ag 4d": 45, "the rest": 1}, "shares_within_0.3_eV_of_the_conduction_band_bottom_percent": {"Cl 3p": 6, "the rest": 94}, "shares_of_the_highest_filled_state_percent": {"Cl 3p": 56, "Ag 4d": 43, "the rest": 1}, "shares_of_the_lowest_empty_state_percent": {"Cl 3p": 4, "the rest": 96}}, "ground_state": {"method": "r²SCAN+rVV10", "program": "our DFT code", "energy_above_hull_meV_per_atom": 23, "magnetic_order": "none"}, "notes_on_the_results": {"notes": ["The highest energy at which Cs 5p holds most of the states is −7.34 eV, and the next band begins 2.85 eV above that.", "The rest of the states lies in shells that aren't named, such as most elements' outer s, or in no orbital, as between the atoms. At the conduction-band bottom it is so large that the named shells are a poor description. Most metals' empty p shells aren't projected on, so their neighbours' counts and shares take in part of that weight."]}, "run_times": {"this_property": ["Our DFT code, r²SCAN+rVV10 single point with density of states (12 atoms, 4×4×4 k-mesh, 648-point k-mesh for the density of states): 29 s on 16 vCPUs (Intel Xeon)."]}}